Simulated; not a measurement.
{"formula": "Tb6Br7", "space_group": "C2/m", "property": "orbital make-up of the electronic states", "method": {"name": "r²SCAN+rVV10, with Löwdin's projections of the states", "program": "our DFT code", "known_error": "In our tests on 61 crystals, our DFT code and VASP agreed within 0.05 eV on a centre and 1 point on a share nine times in ten, but another choice of orbitals often changes a share by 10 to 60% of itself, and typically moves a centre by 0.1 eV, or by 0.3 for an early metal's d and 0.7 for a metal's p."}, "notes": ["Our DFT code projects the states on free atoms' orbitals, made orthogonal by Löwdin's method, and our own script averages over energy, so counts and shares are approximate.", "A shell's centre is the mean energy of the middle 80% of its filled states, over all its element's atoms, and its marks are the means around their 10% and 90% points. Its count includes its share of the bonds, so a formally empty shell has one too.", "Energies are from the Fermi level, and states are counted down to −17 eV. A shell may have gaps between its marks, so its centre is a mean and needn't be a level. Weight in a distant band can pull a mark far out, and the centre too.", "Densities of states are of both spins, and are converged to about 5%, except beside narrow peaks and in dips. Those at the Fermi level are averaged over about 0.1 eV, so beside a steep edge they take in its tail.", "The rest of the states lies in shells that aren't named, such as most elements' outer s, or in no orbital, as between the atoms. Most metals' empty p shells aren't projected on, so their neighbours' counts and shares take in part of that weight.", "The d shell of Tb is wide enough to take in part of the neighbours' states, so its weight in the filled states and at the Fermi level can be too high.", "These states are calculated without spin–orbit coupling, which would split Br 4p.", "The remaining notes are on the crystal's structure and ground state.", "Tb is calculated as trivalent, with its 4f electrons held in the core, so their moment and levels are left out. Its PAW file is pslibrary's, regenerated with an added f projector that was set by agreement with VASP.", "Without a U, r²SCAN+rVV10 can turn an insulating oxide or halide with moments into a metal.", "r²SCAN+rVV10 can give a metal moments that are too large, or that the real one lacks, and can choose the wrong order."], "structure": {"cell": {"a": 21.132, "b": 3.791, "c": 11.585, "beta": 124.27}, "sites": [["Tb", "4i", 0.1788, 0, 0.858], ["Tb", "4i", 0.2711, 0, 0.3381], ["Tb", "4i", 0.3754, 0, 0.9425], ["Br", "2a", 0, 0, 0], ["Br", "4i", 0.1064, 0, 0.5548], ["Br", "4i", 0.3334, 0, 0.6537], ["Br", "4i", 0.4512, 0, 0.2345]], "relaxed_in": "r²SCAN+rVV10", "starting_structure": "a calculated one from the Materials Project"}, "values": {"filled_shells": {"Tb 5d": {"electrons_per_atom": 2.0, "centre_eV": -2.17, "lower_mark_eV": -6.5, "upper_mark_eV": -0.3}, "Br 4p": {"electrons_per_atom": 5.3, "centre_eV": -5.13, "lower_mark_eV": -6.4, "upper_mark_eV": -4.0}}, "states_at_the_fermi_level_per_eV_per_atom": 0.29, "mean_states_per_eV_per_atom_in_ranges_from_the_fermi_level": {"−1.5 to 0 eV": 0.47, "−0.3 to 0 eV": 0.27, "0 to 0.3 eV": 0.26, "0 to 1.5 eV": 0.49}, "shares_at_the_fermi_level_percent": {"Tb 5d": 86, "Br 4p": 7, "the rest": 7}, "states_at_the_fermi_level_per_eV_per_atom_of_its_element": {"Tb 5d": 0.55, "Br 4p": 0.039}}, "ground_state": {"method": "r²SCAN+rVV10", "program": "our DFT code", "energy_above_hull_meV_per_atom": 58, "magnetic_order_without_4f_moments": "antiferromagnetic"}, "notes_on_the_results": {"notes": ["Within 1.5 eV of the Fermi level the density of states, per eV and atom and averaged over about 0.1 eV, is highest (1.04) at −0.55 eV. It stays above half of that from −0.83 to −0.38 eV. Within 1.5 eV of the Fermi level it is lowest (0.16) at +0.30 eV."]}, "run_times": {"this_property": ["Our DFT code, r²SCAN+rVV10 single point with density of states (26 atoms, 81 k-points, 408-point k-mesh for the density of states, spin-polarised): 11 min on 16 vCPUs (AMD EPYC)."]}}